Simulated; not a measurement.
{"formula": "AlRhO3", "space_group": "P6_3/mmc", "property": "Seebeck coefficient against doping and temperature", "of": {"carriers": "holes"}, "method": {"name": "Boltzmann equation at a constant relaxation time, on r²SCAN's bands with spin–orbit coupling", "program": "The DFT code and BoltzTraP2 26.3.1", "known_error": "In our only tests with gaps over 1 eV in r²SCAN, on three oxides and TiCoSb, whose gaps reach 2.2 eV, it fell short of all 14 measured coefficients, typically by a third. Our checks add no k-points between the lines that a note describes, so a value can occasionally be off by several times what they show, above all where many bands cross near an edge, as in a supercell."}, "notes": ["Each mass is that of one parabolic band with as many holes and the same conductivity or Seebeck coefficient.", "The values without an axis are for grains of all orientations side by side.", "While one sign of carrier conducts, the coefficient depends on how the relaxation time changes with energy, and not on its length. The second set of values has scattering in proportion to the density of states, which in doped crystals missed measurements by more, nearly always falling short, and sometimes had the wrong sign.", "Doping only moves the Fermi level in the static crystal's bands, which is crude at 10²¹ per cm³. Phonon drag and polarons are left out, and whether the crystal can be so doped or so heated isn't calculated.", "The remaining notes are on the crystal's structure and ground state.", "In our tests on compounds of Rh, Ir, Pd, Pt or Au with oxygen or a halogen, the gap in r²SCAN was typically 30 to 50% narrower than HSE06's, which may itself be too wide."], "caution": "Some of these results are doubtful; see the notes after them.", "structure": {"cell": {"a": 3.116, "c": 11.757}, "sites": [["Al", "2c", "1/3", "2/3", 0.25], ["Rh", "2a", 0, 0, 0], ["O", "2b", 0, 0, 0.25], ["O", "4f", "1/3", "2/3", 0.0861]], "relaxed_in": "r²SCAN", "starting_structure": "a calculated one from the Materials Project"}, "values": {"net_doping_per_cm3": [1e+18, 1e+19, 1e+20, 1e+21], "seebeck_coefficient_microvolt_per_K": {"300 K": [834, 636, 438, 242], "600 K": [890, 692, 493, 295], "900 K": [916, 718, 519, 320]}, "seebeck_coefficient_with_scattering_by_density_of_states_microvolt_per_K": {"300 K": [796, 598, 399, 200], "600 K": [861, 662, 464, 266], "900 K": [906, 709, 510, 313]}, "seebeck_coefficient_by_axis_microvolt_per_K": {"a": {"300 K": [875, 676, 478, 279], "600 K": [911, 713, 514, 314], "900 K": [931, 732, 534, 335]}, "c": {"300 K": [null, null, null, null], "600 K": [null, null, null, null], "900 K": [null, null, null, null]}}, "conductivity_over_relaxation_time_1e18_per_ohm_m_s": {"300 K": [0.0031, 0.031, 0.31, 3.0], "600 K": [0.0021, 0.021, 0.21, 2.1], "900 K": [0.0016, 0.016, 0.16, 1.5]}, "conductivity_over_relaxation_time_by_axis_1e18_per_ohm_m_s": {"a": {"300 K": [0.0027, 0.027, 0.27, 2.8], "600 K": [0.0023, 0.023, 0.23, 2.3], "900 K": [0.0018, 0.018, 0.18, 1.8]}, "c": {"300 K": [null, null, null, null], "600 K": [null, null, null, null], "900 K": [null, null, null, null]}}, "fermi_level_below_the_valence_band_top_eV": {"300 K": [-0.2, -0.14, -0.08, -0.01], "600 K": [-0.45, -0.33, -0.21, -0.09], "900 K": [-0.71, -0.53, -0.36, -0.17]}, "conductivity_mass_in_electron_masses": {"300 K": [9.0, 9.0, 9.0, 9.2], "600 K": [13, 13, 13, 14], "900 K": [18, 18, 18, 18]}, "seebeck_mass_in_electron_masses": {"300 K": [14, 14, 14, 14], "600 K": [11, 11, 11, 11], "900 K": [8.8, 8.8, 8.8, 8.6]}, "highest_power_factor_over_relaxation_time_1e10_W_per_m_K2_s": {"300 K": 18, "600 K": 18, "900 K": 16}, "doping_at_that_power_factor_per_cm3": {"300 K": 1e+21, "600 K": 1e+21, "900 K": 1e+21}, "seebeck_coefficient_at_that_power_factor_microvolt_per_K": {"300 K": 242, "600 K": 295, "900 K": 320}, "gap_of_these_bands_eV": 2.22}, "ground_state": {"method": "r²SCAN", "program": "dft", "energy_above_hull_meV_per_atom": 39, "magnetic_order": "none"}, "notes_on_the_results": {"notes": ["The holes are so heavy that they may hop rather than move in bands, which the calculation assumes.", "The bands have a gap of 2.22 eV, against a gap of 2.23 eV without spin–orbit coupling.", "Within 0.3 eV of their top, the valence bands have maxima at Γ (one valley), at a point near k = (0.2, 0, 0.5) (one valley, 0.05 eV lower), at a point near k = (0.27, 0.27, 0) (6 valleys, 0.08 eV lower) and at a point near k = (0.26, 0.26, 0.5) (6 valleys, 0.10 eV lower). Here k is in the reciprocal axes of the conventional cell. Valleys with a barrier of under 15 meV between them count as one. Where two bands cross, the interpolation can make the crossing look like a valley.", "The sums count the calculated bands' states within 1.2 eV of the band edges, with BoltzTraP2's limit on the Fermi function's argument (fd._FD_XMAX) set to 60. For the second set, our script finds the mean squared velocity at each energy in bins of 0.005 meV, on up to eight randomly shifted k-meshes.", "BoltzTraP2 interpolated the bands from 207 k-points that symmetry leaves distinct, and misses further points near the edges by about 1 meV. The crystal's lattice planes lie up to 11.8 Å apart, so each k-point near a band edge was put on a line of 16 across the zone, at right angles to those planes. As a check, the sums were repeated with lines of half as many, and with a Fourier series that is smoother from one line to the next, each time with other random shifts. That changes the given tables of Seebeck coefficients and conductivities by 4% or less, with a coefficient's size taken as at least 86 μV/K and at most 500. Any that it changes by over 5%, or doesn't give, is null, as is an axis's coefficient wherever its conductivity is. So is any mass or power factor that rests on one, or itself changes by over 10%, or whose best doping isn't settled.", "The highest power factor is sought among the dopings of 10¹⁷ to 10²¹ per cm³ that give the coefficient the carriers' own sign, and leave the Fermi level within 0.5 eV of the gap. At 300, 600 and 900 K it is still rising at one of those limits.", "The remaining notes are on the crystal's structure and ground state.", "The crystal lies 39 meV per atom above another structure of this formula, one from our own calculations in space group P6_3/mmc too but with its atoms arranged differently."]}, "run_times": {"this_property": ["r²SCAN+SOC single point with band energies, 2 runs (10 atoms, 128 k-points): 6 s (bands at 57 k-points) and 11 s (bands at 62 k-points) on 16 vCPUs.", "r²SCAN+SOC single point with band energies (10 atoms, 128 k-points, bands at 134 k-points): 41 s on 4 vCPUs (Intel Xeon).", "BoltzTraP2, band interpolation and Boltzmann transport, 3 runs (10 atoms, 10 bands): from 16 s (115 irreducible k-points) to 24 s (207 irreducible k-points) on 4 vCPUs (AMD EPYC), summing to 58 s.", "BoltzTraP2, band interpolation and search for valleys (10 atoms, 10 bands, 79 irreducible k-points): 4 s on 4 vCPUs (AMD EPYC).", "Together these used 11 vCPU-minutes."]}}